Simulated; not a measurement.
{"formula": "VSe4", "space_group": "C2/c", "property": "electronic permittivity and Born charges", "method": {"name": "HSE06 perturbation theory, with the ions held, on the structure from r²SCAN+rVV10, in its magnetic order", "program": "dft", "known_error": "In our tests of HSE06 on 15 magnetic insulators, beside four in which it gave no value or didn't finish, the electronic permittivity was typically 6% from the measured one, and no crystal's mean error was much over 10%, except in two compounds of Eu, whose values were 20 and 51% too high, but no tested crystal was made of layers or chains."}, "notes": ["The indices and the reflectance, at normal incidence, hold well below the gap and above the vibrations, and the polarisability is by Clausius and Mossotti's relation. A single permittivity is a mean over directions, and the single index and the reflectance follow from the mean electronic permittivity. The principal indices are listed lowest first, and the birefringence is their spread.", "Tensors have x along a and y in the plane of a and b, and a Born tensor is that of the atom at its site's listed position, with a row for each direction of the field. An element's sites are numbered in the structure's order.", "The structure's stability wasn't tested in HSE06.", "The remaining notes are on the crystal's structure and ground state.", "Without a U, the gap in r²SCAN+rVV10 of a compound with moments on an open d shell can be several times too narrow.", "r²SCAN+rVV10 can choose the wrong magnetic order, or give one to a crystal that really has none."], "caution": "Some of these results are doubtful; see the notes after them.", "structure": {"cell": {"a": 13.448, "b": 10.898, "c": 7.103, "beta": 109.99}, "sites": [["V", "8f", 0.1254, 0.2486, 0.3754], ["Se", "8f", 0.0182, 0.3542, 0.0296], ["Se", "8f", 0.0331, 0.1429, 0.0436], ["Se", "8f", 0.2202, 0.2096, 0.7511], ["Se", "8f", 0.2477, 0.0648, 0.5379]], "relaxed_in": "r²SCAN+rVV10", "starting_structure": "a guess, made by putting other elements into another crystal's structure, and relaxing or resizing it with learned potentials"}, "values": {"electronic_permittivity": 7.89, "refractive_index": 2.81, "principal_refractive_indices": [2.562, 2.599, 3.218], "birefringence": 0.656, "reflectance_below_the_gap": 0.226, "electronic_polarisability_Å3_per_formula_unit": 20.3, "electronic_permittivity_tensor": [[9.21, 0, 1.74], [0, 6.76, 0], [1.74, 0, 7.71]], "born_charges_e": [{"site": "V", "mean": 0.93, "tensor": [[1.69, 0.04, 0.74], [0.11, 0.08, -0.19], [0.74, -0.31, 1.03]]}, {"site": "Se1", "mean": -0.3, "tensor": [[-0.42, -0.29, -0.22], [-0.09, -0.02, -0.09], [-0.26, 0.55, -0.47]]}, {"site": "Se2", "mean": -0.24, "tensor": [[-0.57, 0.5, -0.08], [0.17, 0.03, 0.01], [-0.06, -0.42, -0.19]]}, {"site": "Se3", "mean": -0.23, "tensor": [[-0.56, 0.17, -0.08], [-0.17, 0.39, 0.44], [-0.07, -0.15, -0.53]]}, {"site": "Se4", "mean": -0.16, "tensor": [[-0.14, -0.22, -0.36], [0.09, -0.48, 0.07], [-0.35, 0.58, 0.15]]}]}, "ground_state": {"method": "r²SCAN+rVV10", "program": "dft", "energy_above_hull_meV_per_atom": 5, "magnetic_order": "antiferromagnetic"}, "notes_on_the_results": {"notes": ["Where the gap without exact exchange is narrow or closed, as it is here, HSE06's electronic permittivity can be far off."]}, "run_times": {"this_property": ["HSE06 single point (40 atoms, 12 k-points, spin-polarised): 2.9 min on 16 vCPUs (AMD EPYC).", "HSE06 DFPT permittivity and Born charges with their ground state (40 atoms, 12 k-points, further k-points of its own for the field's response, spin-polarised): 75 min on 32 vCPUs (AMD EPYC).", "Together these used 41 vCPU-hours."]}}